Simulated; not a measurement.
{"formula": "NbP4O12", "space_group": "C2/c", "property": "altermagnetism and spin splitting", "method": {"name": "r²SCAN", "program": "dft", "known_error": "Its classing of a given order agreed with a second analysis for all 137 antiferromagnets in our tests, and r²SCAN overstated the largest splitting by 40% in the one metal that we set against photoemission (Yang et al., arXiv:2405.12575)."}, "notes": ["These values belong to the calculated collinear order, which may well not be the real one, and another order would have others.", "The remaining notes are on the crystal's structure and ground state.", "r²SCAN can choose the wrong magnetic order, or give one to a crystal that really has none."], "caution": "The crystal's structure or ground state is in some doubt; see the notes after the results.", "values": {"is_altermagnet": true, "largest_spin_moment_within_a_sphere_μB": 0.48, "wave_type": "d", "mean_splitting_in_the_top_1_eV_of_filled_states_eV": 0.003, "mean_splitting_in_the_bottom_1_eV_of_empty_states_eV": 0.014, "largest_splitting_in_those_filled_states_eV": 0.009, "is_clearly_below_other_sorts_of_order": false, "best_other_order_less_best_altermagnet_meV_per_magnetic_atom": null}, "structure": {"cell": {"a": 11.952, "b": 8.305, "c": 10.176, "beta": 117.49}, "sites": [["Nb", "4c", 0.25, 0.25, 0], ["P", "8f", 0.0161, 0.2392, 0.4736], ["P", "8f", 0.176, 0.002, 0.6973], ["O", "8f", 0.0444, 0.3797, 0.4109], ["O", "8f", 0.0482, 0.0938, 0.1458], ["O", "8f", 0.0689, 0.2508, 0.95], ["O", "8f", 0.1426, 0.1512, 0.5891], ["O", "8f", 0.2316, 0.3988, 0.826], ["O", "8f", 0.2168, 0.0595, 0.8518]], "relaxed_in": "r²SCAN", "starting_structure": "a calculated one from the Materials Project"}, "ground_state": {"method": "r²SCAN", "program": "dft", "energy_above_hull_meV_per_atom": 40, "magnetic_order": "antiferromagnetic"}, "notes_on_the_results": {"notes": ["In the calculated order, spins are opposed in all of the Nb–Nb pairs at 5.79 Å and in all at 6.57 Å. The real crystal's pattern can be another.", "It is an altermagnet, of d-wave type. No translation or inversion takes one spin's atoms to the other's, but a twofold rotation does. So the two spins' bands are split, with a sign that changes across two surfaces through Γ. Of the orders that were searched, the best that isn't an altermagnet came out no higher than it. That compares the best order of each sort on the structure and k-points of the search's rougher runs, and so leaves out what each gains by relaxing. An order that alternates from cell to cell is no altermagnet. For each of the 5 distinct ways to double the cell, the one that is most like this order was also run, with no atom moved from this order's own relaxed structure. The lowest of those, which alternates across the (001) planes, lies 1.1 meV per Nb higher.", "The splittings leave out spin–orbit coupling, and are between each band and the same band of the other spin at its k-point. A mean splitting is over a mesh of 251 k-points that is skewed to keep off the planes where symmetry allows no splitting. The largest splitting found in the top 1 eV of the filled states is 0.009 eV, between −0.01 and 0.00 eV from the valence top, at the zone-boundary point k = (0.5, 0.5, 0). Bands are paired in order of energy, which understates a splitting where they cross. Here k is in the reciprocal axes of the conventional cell.", "The remaining notes are on the crystal's structure and ground state.", "Another structure of this formula, one from the Materials Project in space group C2/c too but with its atoms arranged differently, lies 24 meV per atom below the crystal.", "Without a U, the gap in r²SCAN of a compound with moments on an open d shell can be several times too narrow."]}, "run_times": {"this_property": ["r²SCAN single point with band energies (34 atoms, 100 k-points, bands at 125 k-points, spin-polarised): 1.9 min on 16 vCPUs (Intel Xeon).", "r²SCAN single point, 6 runs (spin-polarised): from 40 s to 63 s (both of those: 68 atoms, 32 k-points) on 16 vCPUs (Intel Xeon), summing to 4.8 min.", "Together these used 1.8 vCPU-hours."]}}